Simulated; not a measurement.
{"property": "core-level binding energies and their shifts (XPS)", "surface": "bare Rh(111)", "species": "Cr(CO)6 (hexacarbonylchromium), after a reaction on the surface. It is split into C4CrO4 (bonded to the surface's Rh) and 2 × CO (bonded to the surface's Rh). Within the adsorbate 2 Cr–C bonds opened.", "structure_from": "r²SCAN+rVV10 in our DFT code relaxed it, after a search with a learned potential. That search was for the whole adsorbate and met this product on the way, so other products may lie lower, and the barrier to it wasn't calculated. In that functional it lies at -4.52 eV from the clean slab and the free adsorbate.", "series": ["Core levels of the products of the adsorption of the metal carbonyls on bare Rh(111), changing the metal", "Core levels of the products of the adsorption of Cr(CO)6 on the close-packed faces of bare metals, changing the metal"], "slab": "The slab was cut from the bulk crystal, with 4 atomic layers. The lowest 2 are held at the bulk's places. Here its cell has 64 Rh, Cr, 6 C and 6 O in all, on 0.99 nm², which makes 1.01 of the added species per nm².", "definition": "A binding energy is the energy that takes one electron out of that atom's core shell, with the other electrons relaxed and the nuclei held, as in the main line of an X-ray photoelectron spectrum (XPS). It counts from the Fermi level. For a shift from a gas, the clean face's work function is added. A shift is this line less the other, so that a positive one is a higher binding energy. Its initial-state part is the change in the depth of the shell's Kohn–Sham level without a hole, and its final-state part is the rest, which is negative where the hole is better screened. Satellites, multiplets and vibrations are left out.", "method": "Plane-wave PAW DFT in VASP 6.6.1, in r²SCAN, RPBE and PBEsol, all on that one structure, with a cutoff of 450 eV, real-space projectors, Gaussian smearing of 0.15 eV, a Γ-centred 3×3 mesh, and the Coulomb kernel cut off across the vacuum. The PAW files are Rh, Cr_sv, C and O. Each energy is the difference of two self-consistent total energies, with and without the hole (ΔSCF). The hole is spherical and has no spin, and the rest of the core is frozen. The runs have no spin. The electron goes to the Fermi level. Our own classical correction, for a charge and its mirror image with the calculated dipole, takes out the repulsion of the hole's periodic images. Charges are Bader's, from critic2, and count the hole's own. They're only a rough guide to a shift, since a hole makes its atom's basin swell, and the border between two atoms of one element moves easily. So a species' gain of Bader electrons overstates what the hole draws from the slab, most of all where its atom is bonded to the surface. A bond here is a distance within about 0.4 Å of the sum of two covalent radii.", "scale": "The calculation gives only differences, so each functional is made to match one measured line of each element, which no shift depends on: Cr 2p3/2 at 574.26 eV from the Fermi level in chromium (as given by NIST Technical Note 1289); O 1s at 539.9 eV in H2O gas (as given by Ozaki et al., 2016); C 1s at 290.84 eV in CH4 gas (as given by Wang and Chong, 2025); Rh 3d5/2 at 307.2 eV from the Fermi level in rhodium (as given by the X-Ray Data Booklet).", "known_errors": "Our lab check was on faces of metals, clean and with atoms or small molecules. r²SCAN missed 19 measured shifts of the substrate's own top atoms by 0.07 eV on average, or 20% of their mean size (RPBE by 0.06 eV and PBEsol by 0.06 eV), and by 0.1 at most, and had the right sign in 15 of the 15 of 0.2 eV or more. It missed 34 binding energies by 0.20 eV on average, or 0.05% (RPBE by 0.26 eV and PBEsol by 0.27 eV), and by 0.7 at most. In a change of those from one species or surface to another it missed by 0.29 eV, or 23% of the changes' mean size. That met our own marks. It had no case like this one, with such a species on this sort of substrate, so these values' errors may be larger. A transition metal's own line in a compound is less sure: r²SCAN missed 6 measured shifts of Ti, Cr, Fe and Co between gases by 0.45 eV on average, or 18% (HSE06 by 0.30 eV). The scale of Cr is set in a metallic crystal, and carries over to other materials less well. On such scales r²SCAN's binding energies of gases were off from measurements by -0.1 to +0.1 eV for Sn, -1.2 to -0.3 eV for Ti, -1.1 to -0.3 eV for Cr, +0.3 to +0.4 eV for Fe and +0.2 to +0.9 eV for Co (at most 0.3%), and no other element was tested. A distance between such a line and another element's has that error too, and shifts between like compounds should be surer. On the molecules by which we chose the PAW files, r²SCAN's shifts differed on average from those of all-electron PySCF, whose whole core relaxes, by 0.07 eV for Cr (1%; 2 molecules; 0.01 eV in the final-state part alone), 0.03 eV for O (2%; 8 molecules; 0.05 eV in the final-state part alone) and 0.05 eV for C (1%; 10 molecules; 0.03 eV in the final-state part alone). No all-electron calculation has tested the frozen core of Rh. In tests on Al, Cu or Ru, a line moved by 0.02 eV on average and 0.07 at most with the holes twice as far apart, at the same coverage (6 holes, in PBEsol); by 0.01 eV on average and 0.02 at most with a finer k-mesh (6 holes, in PBEsol); by 0.04 eV on average and 0.14 at most with a cutoff of 600 eV and exact projectors (6 holes, in r²SCAN). At the top of a tall species the holes' distance moved one by 0.11 eV. No thicker slab of a metal was tested. No shift of a surface species from a free molecule was checked against measurements, and such a one also has the error of the face's vacuum level. The lines are for this coverage, and include the field of the species in the other cells. In three PBEsol tests outside metals, a quarter of the coverage moved a line by 0.14 to 0.37 eV, or 14 to 27% of the species' change to the vacuum level. A line also depends on its structure: bonds 0.02 Å shorter moved one molecule's Hf 4f by 0.22 eV.", "not_calculated": "The lines of 1 further sort of atom in or beside the species.", "substrate": {"about": "Its own lines are of a hole in a supercell of 64 atoms of the bulk crystal, at the slab's calculated lattice. The scales' crystals have lattices of their own, so even a pure metal's line can differ a little from the one that sets its scale.", "binding_energy_eV": {"Rh 3d5/2": {"r²SCAN": 307.22, "RPBE": 307.22, "PBEsol": 307.22}}, "clean_face's_work_function_eV": {"r²SCAN": 5.14, "RPBE": 4.97, "PBEsol": 5.29}, "work_function_with_the_species_in_r²SCAN_eV": 5.97}, "lines": [{"line": "Cr 2p3/2", "atom": "Cr1", "which_is": "Cr in C4CrO4, bonded to 4 C, and to 3 Rh of the surface", "atoms_like_it_with_itself": 1, "bond_lengths_ang": {"C": [1.88, 1.9, 1.92, 2.02], "surface Rh": [2.42, 2.43, 2.62]}, "height_over_the_clean_face's_outermost_heavy_atom_ang": 1.9, "binding_energy_eV": {"r²SCAN": 573.88, "RPBE": 573.92, "PBEsol": 573.88}, "shifts": [{"from": "free Cr(CO)6's Cr bonded to 6 C", "eV": {"r²SCAN": -2.65, "RPBE": -2.7, "PBEsol": -2.52}, "initial-state_part_in_r²SCAN_eV": 0.42, "final-state_part_in_r²SCAN_eV": -3.07}], "in_r²SCAN": {"bader_charge_without_and_with_the_hole_e": [1.2, 0.89], "species'_gain_of_bader_electrons_with_the_hole": 1.09, "correction_for_the_hole's_images_already_included_eV": 0.0}}, {"line": "O 1s", "atom": "O2", "which_is": "O in C4CrO4, bonded to C, and to Rh of the surface", "atoms_like_it_with_itself": 2, "bond_lengths_ang": {"C": [1.21], "surface Rh": [2.26]}, "height_over_the_clean_face's_outermost_heavy_atom_ang": 2.2, "binding_energy_eV": {"r²SCAN": 531.0, "RPBE": 531.0, "PBEsol": 531.12}, "shifts": [{"from": "free Cr(CO)6's O bonded to C", "eV": {"r²SCAN": -3.77, "RPBE": -3.71, "PBEsol": -3.49}, "initial-state_part_in_r²SCAN_eV": -0.66, "final-state_part_in_r²SCAN_eV": -3.11}], "in_r²SCAN": {"bader_charge_without_and_with_the_hole_e": [-1.13, -0.76], "species'_gain_of_bader_electrons_with_the_hole": 0.89, "range_of_the_like_atoms'_initial-state_shifts_from_this_one_eV": [0.0, 0.06], "correction_for_the_hole's_images_already_included_eV": 0.0}}, {"line": "C 1s", "atom": "C3", "which_is": "C in CO, bonded to O, and to 3 Rh of the surface", "atoms_like_it_with_itself": 1, "bond_lengths_ang": {"O": [1.18], "surface Rh": [2.06, 2.06, 2.09]}, "height_over_the_clean_face's_outermost_heavy_atom_ang": 1.4, "binding_energy_eV": {"r²SCAN": 285.23, "RPBE": 285.2, "PBEsol": 285.39}, "shifts": [{"from": "free Cr(CO)6's C bonded to O and Cr", "eV": {"r²SCAN": -3.19, "RPBE": -3.05, "PBEsol": -2.88}, "initial-state_part_in_r²SCAN_eV": -0.33, "final-state_part_in_r²SCAN_eV": -2.86}], "in_r²SCAN": {"bader_charge_without_and_with_the_hole_e": [0.79, 0.09], "species'_gain_of_bader_electrons_with_the_hole": 1.17, "correction_for_the_hole's_images_already_included_eV": 0.0}}, {"line": "C 1s", "atom": "C4", "which_is": "C in C4CrO4, bonded to O and Cr, and to 2 Rh of the surface", "atoms_like_it_with_itself": 1, "bond_lengths_ang": {"O": [1.21], "Cr": [1.92], "surface Rh": [2.08, 2.54]}, "height_over_the_clean_face's_outermost_heavy_atom_ang": 1.8, "binding_energy_eV": {"r²SCAN": 285.14, "RPBE": 285.1, "PBEsol": 285.31}, "shifts": [{"from": "free Cr(CO)6's C bonded to O and Cr", "eV": {"r²SCAN": -3.28, "RPBE": -3.15, "PBEsol": -2.96}, "initial-state_part_in_r²SCAN_eV": -0.07, "final-state_part_in_r²SCAN_eV": -3.21}], "in_r²SCAN": {"bader_charge_without_and_with_the_hole_e": [0.6, -0.1], "species'_gain_of_bader_electrons_with_the_hole": 1.08, "correction_for_the_hole's_images_already_included_eV": 0.0}}, {"line": "C 1s", "atom": "C5", "which_is": "C in C4CrO4, bonded to O and Cr, and to Rh of the surface", "atoms_like_it_with_itself": 1, "bond_lengths_ang": {"O": [1.17], "Cr": [2.02], "surface Rh": [2.03]}, "height_over_the_clean_face's_outermost_heavy_atom_ang": 2.3, "binding_energy_eV": {"r²SCAN": 285.05, "RPBE": 284.97, "PBEsol": 285.18}, "shifts": [{"from": "free Cr(CO)6's C bonded to O and Cr", "eV": {"r²SCAN": -3.37, "RPBE": -3.28, "PBEsol": -3.1}, "initial-state_part_in_r²SCAN_eV": -0.44, "final-state_part_in_r²SCAN_eV": -2.93}], "in_r²SCAN": {"bader_charge_without_and_with_the_hole_e": [0.76, 0.12], "species'_gain_of_bader_electrons_with_the_hole": 1.07, "correction_for_the_hole's_images_already_included_eV": 0.0}}, {"line": "C 1s", "atom": "C6", "which_is": "C in C4CrO4, bonded to O and Cr, and to Rh of the surface", "atoms_like_it_with_itself": 1, "bond_lengths_ang": {"O": [1.21], "Cr": [1.9], "surface Rh": [2.1]}, "height_over_the_clean_face's_outermost_heavy_atom_ang": 1.9, "binding_energy_eV": {"r²SCAN": 285.19, "RPBE": 285.14, "PBEsol": 285.35}, "shifts": [{"from": "free Cr(CO)6's C bonded to O and Cr", "eV": {"r²SCAN": -3.23, "RPBE": -3.11, "PBEsol": -2.92}, "initial-state_part_in_r²SCAN_eV": -0.03, "final-state_part_in_r²SCAN_eV": -3.2}], "in_r²SCAN": {"bader_charge_without_and_with_the_hole_e": [0.61, -0.09], "species'_gain_of_bader_electrons_with_the_hole": 1.07, "correction_for_the_hole's_images_already_included_eV": 0.0}}, {"line": "C 1s", "atom": "C7", "which_is": "C in CO, bonded to O, and to Rh of the surface", "atoms_like_it_with_itself": 1, "bond_lengths_ang": {"O": [1.15], "surface Rh": [1.83]}, "height_over_the_clean_face's_outermost_heavy_atom_ang": 2.0, "binding_energy_eV": {"r²SCAN": 285.97, "RPBE": 285.81, "PBEsol": 286.0}, "shifts": [{"from": "free Cr(CO)6's C bonded to O and Cr", "eV": {"r²SCAN": -2.45, "RPBE": -2.44, "PBEsol": -2.27}, "initial-state_part_in_r²SCAN_eV": 0.04, "final-state_part_in_r²SCAN_eV": -2.49}], "in_r²SCAN": {"bader_charge_without_and_with_the_hole_e": [1.0, 0.32], "species'_gain_of_bader_electrons_with_the_hole": 1.12, "correction_for_the_hole's_images_already_included_eV": 0.0}}, {"line": "O 1s", "atom": "O8", "which_is": "O in CO, bonded to C", "atoms_like_it_with_itself": 1, "bond_lengths_ang": {"C": [1.18]}, "height_over_the_clean_face's_outermost_heavy_atom_ang": 2.6, "binding_energy_eV": {"r²SCAN": 530.35, "RPBE": 530.38, "PBEsol": 530.46}, "shifts": [{"from": "free Cr(CO)6's O bonded to C", "eV": {"r²SCAN": -4.43, "RPBE": -4.33, "PBEsol": -4.15}, "initial-state_part_in_r²SCAN_eV": -1.36, "final-state_part_in_r²SCAN_eV": -3.07}], "in_r²SCAN": {"bader_charge_without_and_with_the_hole_e": [-1.09, -0.72], "species'_gain_of_bader_electrons_with_the_hole": 0.93, "correction_for_the_hole's_images_already_included_eV": 0.0}}, {"line": "O 1s", "atom": "O9", "which_is": "O in CO, bonded to C", "atoms_like_it_with_itself": 1, "bond_lengths_ang": {"C": [1.15]}, "height_over_the_clean_face's_outermost_heavy_atom_ang": 3.1, "binding_energy_eV": {"r²SCAN": 532.01, "RPBE": 531.97, "PBEsol": 532.03}, "shifts": [{"from": "free Cr(CO)6's O bonded to C", "eV": {"r²SCAN": -2.77, "RPBE": -2.74, "PBEsol": -2.58}, "initial-state_part_in_r²SCAN_eV": -0.42, "final-state_part_in_r²SCAN_eV": -2.35}], "in_r²SCAN": {"bader_charge_without_and_with_the_hole_e": [-1.12, -0.7], "species'_gain_of_bader_electrons_with_the_hole": 1.0, "correction_for_the_hole's_images_already_included_eV": -0.01}}, {"line": "C 1s", "atom": "C10", "which_is": "C in C4CrO4, bonded to O and Cr", "atoms_like_it_with_itself": 1, "bond_lengths_ang": {"O": [1.14], "Cr": [1.88]}, "height_over_the_clean_face's_outermost_heavy_atom_ang": 3.8, "binding_energy_eV": {"r²SCAN": 285.31, "RPBE": 285.15, "PBEsol": 285.35}, "shifts": [{"from": "free Cr(CO)6's C bonded to O and Cr", "eV": {"r²SCAN": -3.12, "RPBE": -3.09, "PBEsol": -2.93}, "initial-state_part_in_r²SCAN_eV": -0.39, "final-state_part_in_r²SCAN_eV": -2.73}], "in_r²SCAN": {"bader_charge_without_and_with_the_hole_e": [0.94, 0.31], "species'_gain_of_bader_electrons_with_the_hole": 0.98, "correction_for_the_hole's_images_already_included_eV": 0.0}}, {"line": "Rh 3d5/2", "atom": "Rh11", "which_is": "surface Rh bonded to 9 Rh, and to C and Cr of the species", "atoms_like_it_with_itself": 3, "bond_lengths_ang": {"Rh": "2.61 to 2.90", "species C": [2.08], "species Cr": [2.43]}, "height_over_the_clean_face's_outermost_heavy_atom_ang": 0.0, "binding_energy_eV": {"r²SCAN": 307.26, "RPBE": 307.25, "PBEsol": 307.23}, "shifts": [{"from": "the substrate's own line", "eV": {"r²SCAN": 0.04, "RPBE": 0.03, "PBEsol": 0.01}, "initial-state_part_in_r²SCAN_eV": -0.16, "final-state_part_in_r²SCAN_eV": 0.2}], "in_r²SCAN": {"bader_charge_without_and_with_the_hole_e": [-0.07, -0.18], "range_of_the_like_atoms'_initial-state_shifts_from_this_one_eV": [-0.16, 0.06], "correction_for_the_hole's_images_already_included_eV": 0.0}}, {"line": "Rh 3d5/2", "atom": "Rh12", "which_is": "surface Rh bonded to 9 Rh, and to 2 C of the species", "atoms_like_it_with_itself": 1, "bond_lengths_ang": {"Rh": "2.68 to 2.79", "species C": [2.09, 2.54]}, "height_over_the_clean_face's_outermost_heavy_atom_ang": 0.2, "binding_energy_eV": {"r²SCAN": 306.85, "RPBE": 306.87, "PBEsol": 306.87}, "shifts": [{"from": "the substrate's own line", "eV": {"r²SCAN": -0.37, "RPBE": -0.35, "PBEsol": -0.35}, "initial-state_part_in_r²SCAN_eV": -0.57, "final-state_part_in_r²SCAN_eV": 0.2}], "in_r²SCAN": {"bader_charge_without_and_with_the_hole_e": [0.11, 0.0], "correction_for_the_hole's_images_already_included_eV": 0.0}}, {"line": "Rh 3d5/2", "atom": "Rh13", "which_is": "surface Rh bonded to 9 Rh, and to C of the species", "atoms_like_it_with_itself": 2, "bond_lengths_ang": {"Rh": "2.66 to 2.72", "species C": [2.06]}, "height_over_the_clean_face's_outermost_heavy_atom_ang": 0.1, "binding_energy_eV": {"r²SCAN": 306.83, "RPBE": 306.84, "PBEsol": 306.84}, "shifts": [{"from": "the substrate's own line", "eV": {"r²SCAN": -0.39, "RPBE": -0.38, "PBEsol": -0.38}, "initial-state_part_in_r²SCAN_eV": -0.52, "final-state_part_in_r²SCAN_eV": 0.13}], "in_r²SCAN": {"bader_charge_without_and_with_the_hole_e": [0.07, -0.06], "range_of_the_like_atoms'_initial-state_shifts_from_this_one_eV": [0.0, 0.05], "correction_for_the_hole's_images_already_included_eV": 0.0}}, {"line": "Rh 3d5/2", "atom": "Rh14", "which_is": "surface Rh bonded to 9 Rh, and to C of the species", "atoms_like_it_with_itself": 1, "bond_lengths_ang": {"Rh": "2.66 to 2.79", "species C": [1.83]}, "height_over_the_clean_face's_outermost_heavy_atom_ang": 0.2, "binding_energy_eV": {"r²SCAN": 307.69, "RPBE": 307.63, "PBEsol": 307.59}, "shifts": [{"from": "the substrate's own line", "eV": {"r²SCAN": 0.47, "RPBE": 0.41, "PBEsol": 0.37}, "initial-state_part_in_r²SCAN_eV": 0.07, "final-state_part_in_r²SCAN_eV": 0.4}], "in_r²SCAN": {"bader_charge_without_and_with_the_hole_e": [0.07, -0.06], "correction_for_the_hole's_images_already_included_eV": 0.0}}, {"line": "Rh 3d5/2", "atom": "Rh15", "which_is": "surface Rh bonded to 9 Rh, and to O of the species", "atoms_like_it_with_itself": 2, "bond_lengths_ang": {"Rh": "2.61 to 2.75", "species O": [2.26]}, "height_over_the_clean_face's_outermost_heavy_atom_ang": 0.1, "binding_energy_eV": {"r²SCAN": 306.92, "RPBE": 306.91, "PBEsol": 306.92}, "shifts": [{"from": "the substrate's own line", "eV": {"r²SCAN": -0.3, "RPBE": -0.31, "PBEsol": -0.3}, "initial-state_part_in_r²SCAN_eV": -0.36, "final-state_part_in_r²SCAN_eV": 0.06}], "in_r²SCAN": {"bader_charge_without_and_with_the_hole_e": [0.14, 0.0], "correction_for_the_hole's_images_already_included_eV": 0.0}}], "agreement_of_the_functionals": {"shifts_whose_sign_they_agree_on": 14, "shifts_whose_sign_they_disagree_on": 0, "other_shifts_within_0.1_eV_of_zero_in_one_or_more": 1, "their_mean_span": "0.18 eV, or 8% of the shifts' mean size"}, "clean_face's_top_atoms'_binding_energies_in_r²SCAN_eV": ["Rh bonded to 9 Rh, 0.0 Å deep: 306.79", "Rh bonded to 12 Rh, 2.2 Å deep: 307.41"], "structure": {"about": "In Å, with z along the outward normal. The atoms with lines are numbered, and the rest of the species and the slab's nearest atoms follow.", "cell_ang": [[10.714, 0.0, 0.0], [-5.357, 9.279, 0.0], [0.0, 0.0, 22.0]], "atoms": ["Cr1 0.00 0.00 0.00", "O2 2.89 -1.04 0.27", "C3 3.63 2.04 -0.49", "C4 1.80 -0.65 -0.09", "C5 -1.82 -0.82 0.35", "C6 0.30 1.87 -0.07", "C7 -0.44 -3.71 0.05", "O8 3.66 2.08 0.69", "O9 -0.42 -3.86 1.19", "C10 0.21 0.14 1.86", "Rh11 0.95 -1.15 -1.92", "Rh12 2.19 1.22 -1.76", "Rh13 3.56 3.57 -1.87", "Rh14 -0.44 -3.43 -1.76", "Rh15 3.62 -1.12 -1.87", "O -2.66 -1.14 1.10", "O 0.36 0.24 2.99", "O 0.54 3.00 0.26", "Rh -1.75 -1.01 -1.67", "Rh 4.93 1.23 -1.86", "Rh -0.50 1.36 -1.94", "Rh 0.87 3.63 -1.88", "Rh 0.87 -2.62 -4.08", "Rh 4.92 -3.38 -1.95", "Rh 2.25 -3.43 -1.96", "Rh 2.22 -0.30 -4.08", "Rh 6.27 -1.07 -1.92", "Rh 4.90 -0.31 -4.06", "Rh 3.57 -2.61 -4.09", "Rh 0.92 -5.72 -1.96", "Rh 3.56 2.02 -4.06", "Rh 2.22 4.34 -4.06", "Rh 4.90 4.34 -4.09", "Rh -3.13 -3.36 -1.93", "Rh -0.44 -0.30 -4.10", "Rh 0.90 2.01 -4.09", "Rh -1.78 -2.60 -4.05", "Rh 3.53 -5.68 -1.96", "Rh 2.20 -8.01 -1.94"]}, "run_times": ["the ground state of a slab in VASP, in PBEsol and then RPBE and then r²SCAN (77 atoms): 2,769 s on 16 vCPUs (AMD EPYC).", "a core hole of a slab in VASP, in PBEsol and then RPBE and then r²SCAN, 15 runs (77 atoms): 1,998 to 4,291 s each on 16 vCPUs (AMD EPYC, Intel Xeon)."]}